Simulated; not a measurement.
{"formula": "AgCd2GaSe4", "space_group": "I-42m", "property": "surface energy and band edges", "of": {"face": "(1 0 1)", "termination": "half a plane of Ag, with Se at 0.80 Å beneath it as cut"}, "method": {"name": "r²SCAN+rVV10 on a slab, with HSE06 for the band edges that are marked so", "program": "dft", "known_error": "In our tests on ten faces, ionisation energies were on average 0.4 eV off in HSE06 and 0.8 in r²SCAN, and up to 1.1 and 1.7 too low (MgO), and seven faces' affinities 0.3 and 0.4 eV off on average, and up to 0.9 and 1.2; the surface energy is untested."}, "notes": ["The cut leaves half of one plane on each side, and a face that ends in a whole plane can have very different values.", "The cut breaks 5.1 Ag–Se (2.65 Å) and 5.1 Cd–Se (2.64 Å) bonds per nm², for the two new faces together.", "The slab is bare and stoichiometric. A learned potential (PET-OMat) chose its cut and starting positions, from which r²SCAN+rVV10 relaxed it, with its middle held. A reconstruction may have been missed.", "The remaining notes are on the crystal's structure and ground state.", "r²SCAN+rVV10 puts Cu's and Ag's filled d levels too high, so such a compound's gap is typically 0.6 to 1.1 eV too narrow, and can close."], "caution": "Some of these results are doubtful; see the notes after them.", "values": {"surface_energy_J_per_m2": 0.52, "ionisation_energy_eV": 5.72, "electron_affinity_eV": 4.84, "ionisation_energy_hse06_eV": 6.05, "electron_affinity_hse06_eV": 4.6, "gap_at_face_eV": 0.88, "tensile_surface_stress_averaged_over_directions_N_per_m": -0.1, "outer_atoms_move_out_from_slab_middle_A": {"Ag": -1.11}}, "structure": {"cell": {"a": 6.053, "c": 11.533}, "sites": [["Ag", "2a", 0, 0, 0], ["Cd", "4d", 0, 0.5, 0.25], ["Ga", "2b", 0, 0, 0.5], ["Se", "8i", 0.2334, 0.2334, 0.383]], "relaxed_in": "r²SCAN+rVV10", "starting_structure": "a calculated one from the Alexandria database", "slab": {"atoms": 64, "thickness_A": 21.4, "surface_cell": {"a": 6.05, "b": 13.02, "gamma": 90.0}}}, "ground_state": {"method": "r²SCAN+rVV10", "program": "dft", "energy_above_hull_meV_per_atom": 2, "magnetic_order": "none"}, "notes_on_the_results": {"notes": ["Relaxing moves Ag atoms by up to 1.2 Å, so the values are of a face that has rearranged, and may no longer end as it was cut."]}, "run_times": {"this_property": ["The learned potential PET-OMat, first guess at the structure, which DFT may not use (8 atoms): 9 s on 4 vCPUs (AMD EPYC).", "The learned potential PET-OMat, screening and relaxations of candidate slabs, 3 runs (at most 128 atoms): from 61 s (1 face) to 3.9 min (13 faces) on 16 vCPUs, summing to 6.1 min.", "r²SCAN+rVV10 single point, 8 runs (cell with vacuum): from 19 s (24 atoms, 25 k-points) to 2.0 min (64 atoms, 15 k-points) on 16 vCPUs (AMD EPYC), summing to 6.5 min.", "r²SCAN+rVV10 single point, 5 runs: from 17 s (8 atoms, 128 k-points) to 58 s (16 atoms, 105 k-points) on 4 vCPUs (AMD EPYC), summing to 2.9 min.", "r²SCAN+rVV10 relaxation in a fixed cell, 6 runs (cell with vacuum): from 30 s (32 atoms, 16 k-points, 3 steps) to 2.9 min (64 atoms, 8 k-points, 6 steps) on 16 vCPUs (AMD EPYC), summing to 7.3 min.", "r²SCAN+rVV10 single point with band energies, 3 runs (cell with vacuum): from 35 s (32 atoms, 25 k-points, bands at 16 k-points) to 3.4 min (64 atoms, 15 k-points, bands at 14 k-points) on 16 vCPUs (AMD EPYC), summing to 5.0 min.", "r²SCAN+rVV10 single point with band energies, 2 runs (8 atoms, bands at 1 k-point): 12 s (75 k-points) and 14 s (5×5×5 k-mesh) on 4 vCPUs (AMD EPYC).", "HSE06 single point with band energies (8 atoms, 75 k-points, bands at 1 k-point): 38 s on 16 vCPUs (AMD EPYC).", "HSE06 single point, 2 runs (24 atoms, 9 k-points, cell with vacuum): 6.5 to 11 min each on 16 vCPUs (AMD EPYC).", "HSE06 single point (48 atoms, 6 k-points, cell with vacuum): 3.5 h on 32 vCPUs (AMD EPYC).", "Together these used 124 vCPU-hours.", "These runs were for 3 cuts of its faces together."]}}